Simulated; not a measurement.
{"formula": "V3O4F2", "space_group": "P2_1", "property": "magnetic ground state among collinear orders", "method": {"name": "r²SCAN+U (U = 1 eV on V)", "program": "dft", "known_error": "On oxides and halides with a U in our tests, it told rightly whether a magnet has a net moment or is an antiferromagnet in 158 of 184, missed measured ordered moments by 0.3 μB on average, and gave an order to 10 of 11 that really have none. Its competing phases and elements may have used any of our builds. Put on one zero, their energies agreed within 0.13 meV per atom in nine of ten, but about one magnetic run in fifty ended in another state."}, "notes": ["The moments are spins alone, and a site's is that within a sphere whose radius is about 0.4 of its atom's shortest bond.", "A label such as V3 counts that element's sites, in the structure's order.", "In our tests on oxides, the gap in r²SCAN with a U missed measured ones by 0.5 eV on average, and was about as often too wide as too narrow."], "caution": "Some of these results are doubtful; see the notes after them.", "structure": {"cell": {"a": 5.512, "b": 4.57, "c": 7.584, "beta": 92.98}, "sites": [["V", "2a", 0.0823, 0, 0.3473], ["V", "2a", 0.2676, 0.5391, 0.0054], ["V", "2a", 0.3929, 0.0453, 0.6891], ["O", "2a", 0.1208, 0.8289, 0.5741], ["O", "2a", 0.2114, 0.3213, 0.7735], ["O", "2a", 0.2908, 0.7121, 0.2354], ["O", "2a", 0.4439, 0.8324, 0.8943], ["F", "2a", 0.0569, 0.2143, 0.1], ["F", "2a", 0.3914, 0.2278, 0.4417]], "relaxed_in": "r²SCAN+U (U = 1 eV on V)", "starting_structure": "a calculated one from the Materials Project"}, "values": {"magnetic_order": "ferromagnetic", "kind_of_order_is_decided_in_this_method": true, "net_moment_μB_per_formula_unit": 5.0, "magnetisation_T": 0.61, "site_moments_μB": {"V3": 0.98, "V2": 1.46, "V1": 1.47, "O1": -0.06, "O4": -0.07, "O2": -0.09, "O3": -0.06}, "list_of_orders": [{"order": "parallel spins", "energy_meV_per_magnetic_atom": 0}, {"order": "spins opposed in none of the V2–V3 pairs at 2.90 Å, all of the V1–V3 pairs at 3.04 Å, none of the V1–V2 pairs at 3.53 Å, none of the V1–V3 pairs at 3.58 Å and none at 3.62 Å", "energy_meV_per_magnetic_atom": 13.4}, {"order": "spins opposed in none of the V2–V3 pairs at 2.90 Å, none of the V1–V3 pairs at 3.04 Å, all of the V1–V2 pairs at 3.53 Å, all of the V1–V3 pairs at 3.58 Å and none at 3.62 Å", "energy_meV_per_magnetic_atom": 15.2}, {"order": "spins opposed in all of the V2–V3 pairs at 2.90 Å, none of the V1–V3 pairs at 3.04 Å, none of the V1–V2 pairs at 3.53 Å, all of the V1–V3 pairs at 3.58 Å and none at 3.62 Å", "energy_meV_per_magnetic_atom": 19.6}]}, "ground_state": {"method": "r²SCAN+U", "program": "dft", "energy_above_hull_meV_per_atom": 9}, "notes_on_the_results": {"notes": ["By their coarse meshes of k-points, the list's energies can be several meV off.", "The crystal's relaxation began in space group P1 with 18 atoms in the primitive cell, and ended within 0.03 Å of the higher symmetry of space group P2_1.", "Another structure of this formula, one from the Materials Project in space group Pmn2_1, lies 8 meV per atom below the crystal.", "This is the lowest state found from 33 collinear starts. The list's distances and energies, per V, are from rougher runs with fewer k-points, on the structure relaxed from parallel spins. An order that turns over less often, as with two layers up and two down, or unevenly, as with one spin in four, lies closer to parallel spins, at +10.9 meV per V with the full k-points, but isn't counted as the best other state. At least one more order whose period is longer than the shortest in its direction lies closer too, and isn't counted either. The list leaves out further states, from +25 up.", "The electrons with a U may settle in several states, and this is the lowest that a search found in this cell."]}}